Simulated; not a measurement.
{"formula": "ZrTi2Te", "space_group": "Cmcm", "property": "orbital make-up of the electronic states", "method": {"name": "r²SCAN, with Löwdin's projections of the states", "program": "our DFT code", "known_error": "In our tests on 61 crystals, our DFT code and VASP agreed within 0.05 eV on a centre and 1 point on a share nine times in ten, but another choice of orbitals often changes a share by 10 to 60% of itself, and typically moves a centre by 0.1 eV, or by 0.3 for an early metal's d and 0.7 for a metal's p."}, "notes": ["Our DFT code projects the states on free atoms' orbitals, made orthogonal by Löwdin's method, and our own script averages over energy, so counts and shares are approximate.", "A shell's centre is the mean energy of the middle 80% of its filled states, over all its element's atoms, and its marks are the means around their 10% and 90% points. Its count includes its share of the bonds, so a formally empty shell has one too.", "Energies are from the Fermi level, and states are counted down to −17 eV. A shell may have gaps between its marks, so its centre is a mean and needn't be a level. Weight in a distant band can pull a mark far out, and the centre too.", "Densities of states are of both spins, and are converged to about 5%, except beside narrow peaks and in dips. Those at the Fermi level are averaged over about 0.1 eV, so beside a steep edge they take in its tail.", "The rest of the states lies in shells that aren't named, such as most elements' outer s, or in no orbital, as between the atoms. Most metals' empty p shells aren't projected on, so their neighbours' counts and shares take in part of that weight.", "These states are calculated without spin–orbit coupling, which would split Te 5p."], "caution": "The crystal's structure or ground state is in some doubt; see the notes after the results.", "structure": {"cell": {"a": 3.705, "b": 10.336, "c": 8.323}, "sites": [["Zr", "4c", 0, 0.0493, 0.25], ["Ti", "8f", 0, 0.3678, 0.0396], ["Te", "4c", 0, 0.7674, 0.25]], "relaxed_in": "r²SCAN", "starting_structure": "a calculated one from the Alexandria database"}, "values": {"filled_shells": {"Zr 4d": {"electrons_per_atom": 3.3, "centre_eV": -1.82, "lower_mark_eV": -5.4, "upper_mark_eV": -0.6}, "Ti 3d": {"electrons_per_atom": 3.0, "centre_eV": -1.38, "lower_mark_eV": -4.4, "upper_mark_eV": -0.3}, "Te 5s": {"electrons_per_atom": 1.6, "centre_eV": -13.48, "lower_mark_eV": -13.9, "upper_mark_eV": -11.6}, "Te 5p": {"electrons_per_atom": 4.3, "centre_eV": -5.44, "lower_mark_eV": -6.7, "upper_mark_eV": -3.5}}, "states_at_the_fermi_level_per_eV_per_atom": 0.7, "mean_states_per_eV_per_atom_in_ranges_from_the_fermi_level": {"−1.5 to 0 eV": 1.04, "−0.3 to 0 eV": 0.55, "0 to 0.3 eV": 1.06, "0 to 1.5 eV": 1.07}, "shares_at_the_fermi_level_percent": {"Ti 3d": 72, "Zr 4d": 19, "Te 5p": 1, "the rest": 8}, "states_at_the_fermi_level_per_eV_per_atom_of_its_element": {"Zr 4d": 0.52, "Ti 3d": 1.02, "Te 5s": 0.009, "Te 5p": 0.028}}, "ground_state": {"method": "r²SCAN", "program": "our DFT code", "energy_above_hull_meV_per_atom": 55, "magnetic_order": "none"}, "notes_on_the_results": {"notes": ["Within 1.5 eV of the Fermi level the density of states, per eV and atom and averaged over about 0.1 eV, is highest (1.53) at −1.30 eV. It stays above half of that from −2.28 to −0.38 eV, which reaches beyond those 1.5 eV. Within 1.5 eV of the Fermi level it is lowest (0.53) at −0.15 eV.", "The remaining notes are on the crystal's structure and ground state.", "Another structure of this formula, one from Alexandria in space group Cmcm too but with its atoms arranged differently, lies 51 meV per atom below the crystal."]}, "run_times": {"this_property": ["Our DFT code, r²SCAN single point with density of states (8 atoms, 500 k-points, 2,888-point k-mesh for the density of states): 24 s on 16 vCPUs (AMD EPYC)."]}}